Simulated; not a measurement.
{"formula": "K2CuBr3", "space_group": "Pnma", "property": "orbital make-up of the electronic states", "method": {"name": "r²SCAN+rVV10, with Löwdin's projections of the states", "program": "our DFT code", "known_error": "In our tests on 61 crystals, our DFT code and VASP agreed within 0.05 eV on a centre and 1 point on a share nine times in ten, but another choice of orbitals often changes a share by 10 to 60% of itself, and typically moves a centre by 0.1 eV, or by 0.3 for an early metal's d and 0.7 for a metal's p."}, "notes": ["Our DFT code projects the states on free atoms' orbitals, made orthogonal by Löwdin's method, and our own script averages over energy, so counts and shares are approximate.", "A shell's centre is the mean energy of the middle 80% of its filled states, over all its element's atoms, and its marks are the means around their 10% and 90% points. Its count includes its share of the bonds, so a formally empty shell has one too.", "Energies are from the valence-band top, and states are counted down to −12 eV, or −17 for K 3p and Br 4p. A shell may have gaps between its marks, so its centre is a mean and needn't be a level. Weight in a distant band can pull a mark far out, and the centre too.", "The shares of the highest filled and the lowest empty state are means over any states that are degenerate with them. Those within 0.3 eV can differ, since a flatter band nearby can outweigh that state.", "These states are calculated without spin–orbit coupling, which would split Br 4p.", "The remaining notes are on the crystal's structure and ground state.", "r²SCAN binds monovalent Cu in halides too weakly against divalent Cu and the metal, by 0.3 to 0.5 eV for each Cu atom in our tests against measurement. So it makes the real CuCl, CuBr and CuI unstable, and halides with less Cu too stable.", "r²SCAN+rVV10 puts Cu's and Ag's filled d levels too high, so such a compound's gap is typically 1 to 2 eV too narrow, and can close."], "caution": "Some of these results are doubtful; see the notes after them.", "values": {"filled_shells": {"K 3p": {"electrons_per_atom": 6.0, "centre_eV": -13.57, "lower_mark_eV": -13.7, "upper_mark_eV": -13.4}, "Cu 3d": {"electrons_per_atom": 9.9, "centre_eV": -0.65, "lower_mark_eV": -2.7, "upper_mark_eV": -0.1}, "Br 4p": {"electrons_per_atom": 5.7, "centre_eV": -3.13, "lower_mark_eV": -4.2, "upper_mark_eV": -1.6}}, "shares_within_0.3_eV_of_the_valence_band_top_percent": {"Cu 3d": 77, "Br 4p": 21, "the rest": 2}, "shares_within_0.3_eV_of_the_conduction_band_bottom_percent": {"Br 4p": 7, "Cu 3d": 1, "the rest": 92}, "shares_of_the_highest_filled_state_percent": {"Cu 3d": 73, "Br 4p": 26, "the rest": 2}, "shares_of_the_lowest_empty_state_percent": {"Br 4p": 4, "Cu 3d": 1, "the rest": 95}}, "structure": {"cell": {"a": 12.457, "b": 4.255, "c": 13.088}, "sites": [["K", "4c", 0.0142, 0.25, 0.1773], ["K", "4c", 0.1772, 0.25, 0.5163], ["Cu", "4c", 0.2554, 0.25, 0.8036], ["Br", "4c", 0.131, 0.25, 0.948], ["Br", "4c", 0.2774, 0.25, 0.2093], ["Br", "4c", 0.4421, 0.25, 0.8624]], "relaxed_in": "r²SCAN+rVV10", "starting_structure": "a calculated one from the Materials Project"}, "ground_state": {"method": "r²SCAN+rVV10", "program": "our DFT code", "energy_above_hull_meV_per_atom": 3, "magnetic_order": "none"}, "notes_on_the_results": {"notes": ["The highest energy at which K 3p holds most of the states is −13.31 eV, and the next band begins 8.15 eV above that.", "The rest of the states lies in shells that aren't named, such as most elements' outer s, or in no orbital, as between the atoms. At the conduction-band bottom it is so large that the named shells are a poor description. Most metals' empty p shells aren't projected on, so their neighbours' counts and shares take in part of that weight."]}, "run_times": {"this_property": ["Our DFT code, r²SCAN+rVV10 single point with density of states (24 atoms, 54 k-points, 325-point k-mesh for the density of states): 65 s on 16 vCPUs (AMD EPYC)."]}}